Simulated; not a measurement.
{"formula": "MnSeO3", "space_group": "P2_1/c", "property": "magnetic ordering temperature, exchange couplings and magnons", "method": {"name": "r²SCAN+U (U = 1.7 eV on Mn) fit to collinear orders' energies, with a classical Monte Carlo", "program": "The DFT code and UppASD 6.0.2", "known_error": "On oxides and fluorides with a U it was mostly too low, and came within a quarter of the measured ordering temperature for 7 of 9 in our first test but only 1 of 11 in a second, where it gave 0.1 to 2 times the measured one, and it was far too high for a ferromagnetic iodide."}, "notes": ["These values belong to the calculated collinear order, which may well not be the real one, and another order would have others.", "The couplings are from the energies of collinear orders, with the relaxed crystal held. 23 runs were made, in cells of up to 80 atoms. The k-meshes have 12 to 27 points.", "The Curie–Weiss temperature is much rougher than an ordering temperature, and can have the wrong sign where couplings compete.", "A coupling's neighbours are the number of such pairs that an atom of its first site has, on average.", "With the same couplings, quantum spins S would have mean-field and Curie–Weiss temperatures (S + 1)/S times as large as these classical ones.", "With a U the couplings and magnons may still be too strong. Classical spins order too low, which can hide that in the temperature.", "An element's sites are numbered as they come in the structure.", "The remaining notes are on the crystal's structure and ground state.", "In our tests on oxides of divalent Mn or Ni, the gap in r²SCAN with a U was mostly too narrow, by up to 1.8 eV.", "r²SCAN+U can choose the wrong magnetic order, or give one to a crystal that really has none."], "caution": "Some of these results are doubtful; see the notes after them.", "structure": {"cell": {"a": 8.057, "b": 8.353, "c": 10.51, "beta": 125.01}, "sites": [["Mn", "4e", 0.0253, 0.204, 0.0147], ["Mn", "4e", 0.3034, 0.1196, 0.8761], ["Se", "4e", 0.1383, 0.5031, 0.8314], ["Se", "4e", 0.4331, 0.6302, 0.21], ["O", "4e", 0.0287, 0.5119, 0.369], ["O", "4e", 0.0304, 0.0889, 0.641], ["O", "4e", 0.144, 0.1855, 0.3959], ["O", "4e", 0.2887, 0.705, 0.6555], ["O", "4e", 0.3381, 0.2096, 0.2337], ["O", "4e", 0.4719, 0.5849, 0.3845]], "relaxed_in": "r²SCAN+U (U = 1.7 eV on Mn)", "starting_structure": "a measured one from the Crystallography Open Database"}, "values": {"neel_temperature_K": 15, "mean_field_temperature_K": 30, "curie_weiss_temperature_K": -28, "model_keeps_the_order": null, "magnon_bandwidth_meV": null, "mean_spins_with_what_they_induce_μB": {"Mn1": 5.0, "Mn2": 5.0}, "chief_couplings": [{"pair": "Mn2–Mn2", "distance_Å": 3.37, "neighbours": 1, "spins": "parallel", "J_meV": 1.44}, {"pair": "Mn2–Mn2", "distance_Å": 5.69, "neighbours": 2, "spins": "opposed", "J_meV": -0.4}, {"pair": "Mn2–Mn2", "distance_Å": 5.79, "neighbours": 2, "spins": "opposed", "J_meV": -2.34}, {"pair": "Mn1–Mn2", "distance_Å": 3.37, "neighbours": 1, "spins": "opposed", "J_meV": -0.29}, {"pair": "Mn1–Mn2", "distance_Å": 3.44, "neighbours": 1, "spins": "parallel", "J_meV": -0.32}, {"pair": "Mn1–Mn2", "distance_Å": 4.37, "neighbours": 1, "spins": "opposed", "J_meV": -2.1}, {"pair": "Mn1–Mn2", "distance_Å": 4.84, "neighbours": 1, "spins": "parallel", "J_meV": -0.26}, {"pair": "Mn1–Mn2", "distance_Å": 5.17, "neighbours": 1, "spins": "opposed", "J_meV": -0.66}, {"pair": "Mn1–Mn2", "distance_Å": 5.55, "neighbours": 1, "spins": "opposed", "J_meV": -0.59}, {"pair": "Mn1–Mn2", "distance_Å": 6.02, "neighbours": 1, "spins": "parallel", "J_meV": -0.43}, {"pair": "Mn1–Mn2", "distance_Å": 6.52, "neighbours": 1, "spins": "parallel", "J_meV": -0.35}, {"pair": "Mn1–Mn1", "distance_Å": 5.31, "neighbours": 2, "spins": "opposed", "J_meV": -0.23}]}, "measured": ["Measured on MnSeO3 (orthorhombic, distorted perovskite type, Pnma): Curie-Weiss temperature -80 K.", "Measured on MnSeO3 (orthorhombic, distorted perovskite type, Pnma): Néel temperature 51 K (also weak ferromagnetism below TN).", "Measured on SeMnO3 (orthorhombic perovskite, Pnma): Néel temperature 51 K."], "ground_state": {"method": "r²SCAN+U", "program": "dft", "energy_above_hull_meV_per_atom": 0, "magnetic_order": "antiferromagnetic"}, "notes_on_the_results": {"notes": ["They are fitted to E = −Σ J e·e over pairs of unit vectors, so a positive J favours parallel spins. There are 16 couplings, out to 6.6 Å, which take in those of longer bonds. Of the couplings, 4 are too small to tell from none, and taken as none. The fit misses the energies by 0.18 meV per spin, where those energies span 6.8 meV per spin. So large a misfit could hide weak couplings that matter, so the results are rough.", "All of one atom's couplings add up to: Mn1 +2.76, Mn2 +9.23 meV. In such a sum each counts as positive where it favours this order. In the model, parallel spins lie 6.6 meV per spin above this order, with the structure held.", "Cooled in UppASD, the model ends in a spiral or canted state, 0.01 meV per spin below this order. That gain is 0.4% of the cooled state's energy. In that state the Mn1–Mn2 pairs at 6.02 Å that are parallel in this order have a mean cosine of +0.30, and the Mn1–Mn2 pairs at 6.52 Å that are parallel in this order have a mean cosine of +0.65. The gain is under twice what the fit misses its own energies by, so it doesn't show which state is really lower.", "In a classical Monte Carlo (UppASD) the cooled state orders at 15 K, against 30 K in mean field. That state isn't the collinear order that was calculated, but is nearly level with it and has no net moment either, so its temperatures are taken for the crystal's."]}, "run_times": {"this_property": ["r²SCAN+U single point, 23 runs (spin-polarised): from 11 s to 66 s (both of those: 40 atoms, 3×3×3 k-mesh) on 16 vCPUs, summing to 13 min.", "UppASD, classical Heisenberg Monte Carlo temperature scan with the model's ground state (8 spins and 46 couplings per cell, supercells of some thousands of spins): 22 s on 16 vCPUs (AMD EPYC).", "Together these used 3.4 vCPU-hours."]}}